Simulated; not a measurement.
{"formula": "ZnInGaO4", "space_group": "R3m", "property": "a dopant's or impurity's charge states, levels and formation energy", "of": {"defect": "Au on Ga's site"}, "series": ["Guests on Ga's site in ZnInGaO4 (R3m)", "Au on Ga's site in different crystals"], "results": {"r²SCAN": {"method": {"name": "r²SCAN supercell at one k-point, searched from several starting structures in PBEsol, corrected for its size, and set against HSE06's band edges", "program": "VASP 6.6.1 for the supercells and the alignment of the band edges, and our DFT code for the host's permittivities, gap in HSE06 and competing phases, with our own scripts for the search, the relaxations and the size correction", "known_error": "As it's run here, against 33 measured levels of 4d and 5d metals on a site (21 in Si or Ge), this method was 0.18 eV off on average, or 14% of the gap (35% at worst), and mostly too high, where guessing mid-gap is 26% off. Any that it didn't find in the gap (5) count as at its edge. That passed our mark. The tests of the method as it's run here weren't blind: the calculation, and our rules for which values count, were refined after results on those cases had been seen, though nothing was fitted to them. Formation energies were checked only for 8 interstitial 3d metals in Si, and were 0.43 eV (16%) from measured ones on average, and mostly too low.", "formation_energies": "They are VASP's, and aren't shifted to our DFT code's, since no repeat in that code gave one. Only one of the host's elements is set by our DFT code's formation energy of the host. VASP's PAW files here are lighter, and on 247 binary compounds such files' formation energies differed from our DFT code's by 2% on average, but by up to 0.6 eV an ion in oxides."}, "values": {"stable_charges": null, "transition_levels": null, "formation_energy_with_fermi_level_at_valence_band_top_eV": null, "formation_energy_with_fermi_level_in_mid_gap_eV": null}}, "HSE06": {"method": {"name": "HSE06 supercell at one k-point, with the atoms relaxed from where r²SCAN left them after a search in PBEsol, and corrected for its size", "program": "Our DFT code, after the semilocal runs in VASP 6.6.1, with our own scripts for the search, the relaxations and the size correction", "known_error": "As it's run here, against 33 measured levels of 4d and 5d metals on a site (21 in Si or Ge), this method was 0.12 eV off on average, or 10% of the gap (32% at worst), and mostly too high, where guessing mid-gap is 26% off. Any that it didn't find in the gap (6) count as at its edge. That passed our mark. The tests of the method as it's run here weren't blind: the calculation, and our rules for which values count, were refined after results on those cases had been seen, though nothing was fitted to them."}, "values": {"stable_charges": null, "transition_levels": null}}, "DD-RSH-CAM": {"method": {"name": "DD-RSH-CAM supercell at one k-point, with the atoms relaxed from where r²SCAN left them after a search in PBEsol, and corrected for its size", "program": "Our DFT code, after the semilocal runs in VASP 6.6.1, with our own scripts for the search, the relaxations and the size correction", "known_error": "As it's run here, against 31 measured levels of 4d and 5d metals on a site (21 in Si or Ge), this method was 0.17 eV off on average, or 13% of the gap (32% at worst), and mostly too high, where guessing mid-gap is 25% off. Any that it didn't find in the gap (6) count as at its edge. That passed our mark. It gave no value for 2 more. The tests of the method as it's run here weren't blind: the calculation, and our rules for which values count, were refined after results on those cases had been seen, though nothing was fitted to them."}, "values": {"stable_charges": null, "transition_levels": null}}}, "explaining_quantities": {"about": "These are for the first supercell, and the charges that came out stable, except those whose energy is only an estimate. Each functional relaxes from the last one's structure, and stops once it's predicted to gain under 8 meV more (16 in r²SCAN, after its first step), so distances may be a few hundredths of an Å off its own minimum, or still the last one's. One k-point can split bonds that should be equal, by as much as 6% for a soft centre in a narrow gap, and so a splitting of that size doesn't show a real distortion. A guest's move off its site may be false too. Orbitals are Kohn–Sham ones at the supercell's one k-point, which misses the band edges, and count from that functional's own valence-band top with no correction for the cell's charge, so they aren't transition levels. The nearest atoms needn't all be bonded.", "host_band_edges_on_r²SCAN's_structure_with_the_mean_potentials_aligned": {"r²SCAN": {"valence_band_top_eV": 0.0, "conduction_band_bottom_eV": 1.76}, "HSE06": {"valence_band_top_eV": -0.96, "conduction_band_bottom_eV": 2.07}}, "r²SCAN": {"moments_and_shares": "within VASP's atomic spheres", "nearest_atoms_of_the_replaced_atom_Å": {"O": [1.91, 1.91, 1.91, 1.95, 1.97]}, "by_charge": {"0": {"is_settled": false, "nearest_atoms_Å": {"O": [1.99, 2.01, 2.13, 2.13, 2.18]}, "guest_off_its_site_Å": 0.05, "largest_move_of_a_host_atom_Å": 0.25, "the_cell's_moment_μB": 0, "highest_filled_orbital": {"eV": -0.04, "percent_on_the_guest": 5}, "lowest_empty_orbital": {"eV": 1.67, "percent_on_the_guest": 47}}, "-1": {"is_settled": false, "nearest_atoms_Å": {"O": [2.08, 2.12, 2.21, 2.21, 2.28]}, "guest_off_its_site_Å": 0.1, "largest_move_of_a_host_atom_Å": 0.35, "the_cell's_moment_μB": 1, "moment_on_the_guest_μB": 0.49, "highest_filled_orbital": {"eV": 1.48, "percent_on_the_guest": 48}, "lowest_empty_orbital": {"eV": 2.37, "percent_on_the_guest": 54}}}}, "HSE06": {"moments_and_shares": "Hirshfeld's and Voronoi's, in our DFT code", "nearest_atoms_of_the_replaced_atom_Å": {"O": [1.91, 1.91, 1.91, 1.95, 1.97]}, "by_charge": {"0": {"is_settled": false, "nearest_atoms_Å": {"O": [1.97, 1.98, 2.11, 2.11, 2.16]}, "guest_off_its_site_Å": 0.05, "largest_move_of_a_host_atom_Å": 0.23, "the_cell's_moment_μB": 0, "highest_filled_orbital": {"eV": 0.02, "percent_on_the_guest": 10}, "lowest_empty_orbital": {"eV": 3.25, "percent_on_the_guest": 43}}, "-1": {"is_settled": false, "nearest_atoms_Å": {"O": [2.07, 2.1, 2.2, 2.2, 2.27]}, "guest_off_its_site_Å": 0.09, "largest_move_of_a_host_atom_Å": 0.33, "the_cell's_moment_μB": 1, "moment_on_the_guest_μB": 0.53, "highest_filled_orbital": {"eV": 1.85, "percent_on_the_guest": 41}, "lowest_empty_orbital": {"eV": 3.97, "percent_on_the_guest": 41}}}}, "DD-RSH-CAM": {"moments_and_shares": "Hirshfeld's and Voronoi's, in our DFT code", "nearest_atoms_of_the_replaced_atom_Å": {"O": [1.91, 1.91, 1.91, 1.95, 1.96]}, "by_charge": {"+2": {"is_settled": false, "nearest_atoms_Å": {"O": [1.95, 1.96, 1.96, 2.09, 2.41]}, "guest_off_its_site_Å": 0.57, "largest_move_of_a_host_atom_Å": 1.04, "the_cell's_moment_μB": 0, "highest_filled_orbital": {"eV": 0.04, "percent_on_the_guest": 7}, "lowest_empty_orbital": {"eV": 4.29, "percent_on_the_guest": 42}}, "0": {"is_settled": false, "nearest_atoms_Å": {"O": [1.96, 1.96, 2.11, 2.11, 2.17]}, "guest_off_its_site_Å": 0.05, "largest_move_of_a_host_atom_Å": 0.23, "the_cell's_moment_μB": 0, "highest_filled_orbital": {"eV": 0.14, "percent_on_the_guest": 19}, "lowest_empty_orbital": {"eV": 4.83, "percent_on_the_guest": 44}}, "-1": {"is_settled": false, "nearest_atoms_Å": {"O": [2.07, 2.09, 2.19, 2.2, 2.27]}, "guest_off_its_site_Å": 0.09, "largest_move_of_a_host_atom_Å": 0.33, "the_cell's_moment_μB": 1, "moment_on_the_guest_μB": 0.56, "highest_filled_orbital": {"eV": 1.95, "percent_on_the_guest": 39}, "lowest_empty_orbital": {"eV": 5.58}}}}}, "structure": {"host": {"relaxed_in": "r²SCAN", "relaxed_by": "our DFT code", "cell": {"a": 3.311, "c": 25.765}, "sites": [["Zn", "3a", 0, 0, 0], ["In", "3a", 0, 0, 0.2157], ["Ga", "3a", 0, 0, 0.4317], ["O", "3a", 0, 0, 0.0977], ["O", "3a", 0, 0, 0.3553], ["O", "3a", 0, 0, 0.5074], ["O", "3a", 0, 0, 0.9235]], "starting_structure": "a calculated one from the Materials Project"}, "defect_in_r²SCAN": {"supercell_vectors_Å": [[-4.966, -8.601, 0.0], [4.966, -8.601, 0.0], [-1.655, -4.779, 8.588]], "the_16_nearest_atoms_from_the_guest_by_charge_Å": {"0, not settled": [["O", -0.03, 0.02, 1.99], ["O", -0.03, 0.01, -2.01], ["O", -0.06, -2.13, -0.02], ["O", 1.82, 1.12, -0.03], ["O", -1.89, 1.09, -0.07], ["Zn", 1.67, 1.02, -2.5], ["Zn", -0.05, -1.96, -2.5], ["Zn", -1.75, 1.01, -2.48], ["Ga", 1.64, -2.87, 0.01], ["Ga", 3.31, 0.02, 0.01], ["Ga", -1.74, -2.87, 0.02], ["Ga", 1.62, 2.95, 0.02], ["Ga", -3.39, 0.01, 0.01], ["Ga", -1.7, 2.94, 0.01], ["In", -0.05, -1.92, 3.04], ["In", 1.64, 1.0, 3.05]], "-1, not settled": [["O", -0.05, 0.03, 2.08], ["O", -0.05, 0.03, -2.11], ["O", -0.09, -2.21, -0.01], ["O", 1.87, 1.18, -0.04], ["O", -1.98, 1.14, -0.07], ["Zn", 1.63, 1.04, -2.46], ["Zn", -0.09, -1.93, -2.46], ["Zn", -1.77, 1.02, -2.41], ["Ga", 1.61, -2.86, 0.03], ["Ga", 3.28, 0.03, 0.03], ["Ga", -1.78, -2.86, 0.05], ["Ga", 1.59, 2.97, 0.05], ["Ga", -3.42, 0.03, 0.03], ["Ga", -1.74, 2.95, 0.03], ["In", -0.08, -1.89, 3.06], ["In", 1.59, 1.01, 3.06]]}}}, "notes": {"on all the methods": ["Charges from +2 to −2 were calculated, in a supercell of 63 atoms whose images lie 9.9 Å apart. There, at one mean-value k-point, away from Γ, VASP relaxed 24 defect structures with PBEsol, and then, with r²SCAN, the best at each charge that the defect held. A relaxation stops, often at its first step in the second functional, once it is predicted to gain under 4 meV more in the first or 8 meV in the second (16 after its first step), and that gain is counted. One that runs out of steps may have up to 50 meV left. The size correction (after Kumagai and Oba) uses a static permittivity of 9.4 to 13.0 by axis.", "An electron that might trap itself beside it wasn't sought.", "Only the nearest neighbours are listed, so longer bonds may be left out.", "Every value leaves out spin–orbit coupling, which in r²SCAN narrows the host's gap by 0.02 eV (1%). It is strong in the 5d shell of Au, so any level or spin that involves that shell is less sure.", "The host was relaxed with its symmetry kept. On a coarser k-mesh that both codes took, VASP's gap with the supercell's PAW files differs from our DFT code's in HSE06 by −0.051 eV (−1.7%), and in DD-RSH-CAM by −0.065 eV (−1.5%). The conduction-band bottom is set by our DFT code's gap, so depths below it from VASP's cells would change by as much against VASP's own.", "DD-RSH-CAM's share of exact exchange comes from the electronic permittivity in r²SCAN, and wasn't made self-consistent. Fitted to the screening in the random-phase approximation on r²SCAN's bands, its inverse range is 1.45 Å⁻¹.", "The search can miss a lower structure. In the quickest 59 settled defects of a random sample, twelve further random starting structures at each charge that they held lowered the least energy at some Fermi level by over 0.1 eV in 8, in r²SCAN's first supercell, and by up to 1.3 eV (26% of that gap). This record's search had no such random structures.", "To scale any error here, 0.1 eV is 3.3% of this crystal's gap in HSE06. The tests and other runs of ours that the methods' notes cite mostly used earlier builds of the programs."], "on r²SCAN": ["The band edges are HSE06's, by our DFT code, 3.0 eV apart, with the top placed by VASP. Aligned by the mean electrostatic potential, HSE06's valence-band top lies 0.96 eV below r²SCAN's, and its conduction-band bottom 0.32 eV above r²SCAN's, whose gap is 1.76 eV with the supercell's settings. Unless it is said below, a deep level stays put while those edges move, so its depth changes by that edge's shift.", "The defect's levels aren't settled, since the search for a trapped hole found, as its lowest, one that has at most a quarter of its orbital on any one atom, and whose depth this method can't give. Such a carrier can still be a small polaron that one atom shares with its neighbours. By r²SCAN or r²SCAN+rVV10, with the self-interaction taken out, most that we examined had over two thirds of their orbital on seven atoms.", "What follows is what came out all the same, and none of it is settled. As the Fermi level rises through the gap, the defect's charge goes from 0 to −1. (0/−1) lies 2.76 eV above the valence-band top and 0.27 eV below the conduction-band bottom.", "At a charge of 0, it has 5 O at 1.99 to 2.18 Å, where Ga had 5 O at 1.91 to 1.97 Å. At a charge of −1, with one unpaired electron and 52% of the atoms' spin on one Au, it has 5 O at 2.08 to 2.28 Å, where Ga had 5 O at 1.91 to 1.97 Å.", "At a charge of −2 it can rearrange, but the best such structure that was found misses being stable by 0.34 eV where it comes nearest: it has 3 O at 2.02 to 2.42 Å, where Ga had 5 O at 1.91 to 1.97 Å (of which 2 O are now 2.66 to 2.77 Å away), and lies 0.7 Å off the site, and one O atom has moved 0.8 Å away from the defect's site.", "Formation energy, not settled: 2.37 eV with the Fermi level in mid-gap (2.37 eV at the valence-band top and 2.10 eV at the conduction-band bottom), under the conditions of growth that favour the defect most, with chemical potentials, counted from the elements at 0 K, of 0.00 eV for Au and −3.76 eV for Ga, in equilibrium with elemental Au, O₂ gas at 1000 K and 1 bar, solid ZnO from the Materials Project and solid ZnGa₂O₄ from the Materials Project. These energies put the crystal 22 meV per atom above its competing phases of other formulas, which is within the functional's error, so it is taken as level with them, which narrows the chemical potentials' range or fixes them.", "At a charge of −1 the defect can capture a hole from the valence-band top, which frees 2.76 eV. Its luminescence isn't settled, since its levels aren't, so these numbers are only for information. The atoms then move, by 1.4 amu^½ Å in mass-weighted distance, and give 0.88 eV to phonons, so the emission peaks at 1.88 eV. Of that relaxation, 0.32 eV is the correction for the cell's size, mostly for the ions' polarisation beyond it. The motion and its forces are only those within the cell. By the forces that set off that motion, the phonons' mean energy is 65 meV, and so the Huang–Rhys factor is 14. That makes the band 0.56 eV wide at half its height in the cold, and 0.61 eV at 300 K. The two states' parabolas cross 1.0 eV up, which is the classical barrier to capture without light. Any error in HSE06's gap passes into these energies.", "Where Au has a partly filled d or f shell, its levels are less sure, since r²SCAN misplaces such a shell.", "These further numbers aren't settled. At a charge of +1 the search for a trapped hole found one that is bound by 0.68 eV, but only 23% of it lies on its leading atom. The distortion that traps the hole costs 0.57 eV, so that its light would peak at 1.77 eV.", "The chemical potentials rest on energies at 0 K in r²SCAN, by our DFT code, of the elements, the host and any competing phases, each relaxed within its symmetry and searched for lower magnetic states in small cells. Those phases were picked from lists of known and predicted crystals by earlier calculations and learned potentials' estimates, so one may have been missed. Unmeasured cells that seem to be only the host with a little of the guest weren't counted."], "on HSE06": ["The defect's levels aren't settled, since the search for a trapped hole found, as its lowest, one that has at most a quarter of its orbital on any one atom, and whose depth this method can't give. Such a carrier can still be a small polaron that one atom shares with its neighbours. By r²SCAN or r²SCAN+rVV10, with the self-interaction taken out, most that we examined had over two thirds of their orbital on seven atoms. What follows is what came out all the same, and none of it is settled.", "Our DFT code then relaxed the perfect cell and five of the defect's structures in HSE06, on the same lattice. The perfect cell's atoms moved by up to 0.01 Å, which gained 0.02 eV, and the defect's structures were given the same moves beforehand. The valence-band top and the gap of 3.06 eV are HSE06's by our DFT code for the crystal's own cell, whose atoms were relaxed likewise, but on a k-mesh and with its symmetry kept. That widened the gap by 0.03 eV.", "At each structure's end our DFT code searched for a lower electronic state, with the net spin free. The atoms were held in that search, so it can miss a state that is lower only once they have moved. For the states that count it found none more than 0.03 eV lower.", "As the Fermi level rises through the gap, the defect's charge goes from 0 to −1. (0/−1) lies 2.72 eV above the valence-band top and 0.34 eV below the conduction-band bottom.", "Counting from the valence-band top, the study from r²SCAN's energies, in HSE06's gap of 3.03 eV on r²SCAN's structure, has (0/−1) at 2.76 eV.", "At a charge of 0, it has 5 O at 1.97 to 2.16 Å, where Ga had 5 O at 1.91 to 1.97 Å. At a charge of −1, with one unpaired electron and 54% of the atoms' spin on one Au, it has 5 O at 2.07 to 2.27 Å, where Ga had 5 O at 1.91 to 1.97 Å.", "At a charge of −2 it can rearrange, but the best such structure that was found misses being stable by 0.41 eV where it comes nearest: it has 3 O at 2.01 to 2.41 Å, where Ga had 5 O at 1.91 to 1.97 Å (of which 2 O are now 2.69 to 2.77 Å away), and lies 0.7 Å off the site, and one O atom has moved 0.8 Å away from the defect's site.", "The defect's own relaxation in HSE06 gained 0.12 eV at +2, 0.12 eV at +1, 0.04 eV at 0, 0.03 eV at −1 and 0.05 eV at −2.", "At a charge of −1 the defect can capture a hole from the valence-band top, which frees 2.72 eV. Its luminescence isn't settled, since its levels aren't, so these numbers are only for information. The atoms then move, by 1.3 amu^½ Å in mass-weighted distance, and give 0.94 eV to phonons, so the emission peaks at 1.78 eV. Of that relaxation, 0.33 eV is the correction for the cell's size, mostly for the ions' polarisation beyond it. The motion and its forces are only those within the cell. By the forces that set off that motion, the phonons' mean energy is 68 meV, and so the Huang–Rhys factor is 14. That makes the band 0.59 eV wide at half its height in the cold, and 0.64 eV at 300 K. The two states' parabolas cross 0.85 eV up, which is the classical barrier to capture without light. Any error in HSE06's gap passes into these energies.", "Where Au has a partly filled d or f shell, its levels are less sure, since its starting structures and spins come from semilocal functionals, and a hybrid too can misplace such a shell."], "on DD-RSH-CAM": ["The defect's levels aren't settled, since the search for a trapped hole found, as its lowest, one that has at most a quarter of its orbital on any one atom, and whose depth this method can't give. Such a carrier can still be a small polaron that one atom shares with its neighbours. By r²SCAN or r²SCAN+rVV10, with the self-interaction taken out, most that we examined had over two thirds of their orbital on seven atoms. What follows is what came out all the same, and none of it is settled.", "Our DFT code then relaxed the perfect cell and five of the defect's structures in DD-RSH-CAM, on the same lattice. The perfect cell's atoms moved by up to 0.02 Å, which gained 0.06 eV, and the defect's structures were given the same moves beforehand. The valence-band top and the gap of 4.49 eV are DD-RSH-CAM's by our DFT code for the crystal's own cell, whose atoms were relaxed likewise, but on a k-mesh and with its symmetry kept. That widened the gap by 0.06 eV. DD-RSH-CAM's share of exact exchange falls from 100% at short range to 24% at long range, which is the inverse of the crystal's electronic permittivity, and is half way between at 0.3 Å.", "At each structure's end our DFT code searched for a lower electronic state, with the net spin free. The atoms were held in that search, so it can miss a state that is lower only once they have moved. For the states that count it found none more than 0.03 eV lower.", "As the Fermi level rises through the gap, the defect's charge goes from +2 to 0, then −1. (+2/0) lies 0.68 eV above the valence-band top and 3.81 eV below the conduction-band bottom. It takes more than one electron at once (negative U), and there the charge +1 lies 1.28 eV higher. (0/−1) lies 3.54 eV above the valence-band top and 0.94 eV below the conduction-band bottom.", "Counting from the valence-band top, the study from r²SCAN's energies, in HSE06's gap of 3.0 eV, has (0/−1) at 2.76 eV. That puts (0/−1) 0.27 eV below HSE06's conduction-band bottom.", "At a charge of 0, it has 5 O at 1.96 to 2.17 Å, where Ga had 5 O at 1.91 to 1.96 Å. At a charge of −1, with one unpaired electron and 56% of the atoms' spin on one Au, it has 5 O at 2.07 to 2.27 Å, where Ga had 5 O at 1.91 to 1.96 Å. At a charge of +2, it has 4 O at 1.95 to 2.09 Å, where Ga had 5 O at 1.91 to 1.96 Å (of which 1 O is now 2.41 Å away), and lies 0.6 Å off the site, and one O atom has moved 1.0 Å off its site, and two O have formed a bond of 1.45 Å.", "At a charge of −2 it can rearrange, but the best such structure that was found misses being stable by 0.14 eV where it comes nearest: it has 3 O at 2.03 to 2.42 Å, where Ga had 5 O at 1.91 to 1.96 Å (of which 2 O are now 2.71 to 2.77 Å away), and lies 0.7 Å off the site, and one O atom has moved 0.8 Å away from the defect's site.", "The defect's own relaxation in DD-RSH-CAM gained 0.21 eV at +2, 0.21 eV at +1, 0.04 eV at 0, 0.02 eV at −1 and 0.11 eV at −2.", "At a charge of −1 the defect can capture a hole from the valence-band top, which frees 3.54 eV. Its luminescence isn't settled, since its levels aren't, so these numbers are only for information. The atoms then move, by 1.4 amu^½ Å in mass-weighted distance, and give 1.02 eV to phonons, so the emission peaks at 2.52 eV. Of that relaxation, 0.33 eV is the correction for the cell's size, mostly for the ions' polarisation beyond it. The motion and its forces are only those within the cell. By the forces that set off that motion, the phonons' mean energy is 69 meV, and so the Huang–Rhys factor is 15. That makes the band 0.62 eV wide at half its height in the cold, and 0.67 eV at 300 K. The two states' parabolas cross 1.6 eV up, which is the classical barrier to capture without light. Any error in DD-RSH-CAM's gap passes into these energies.", "Where Au has a partly filled d or f shell, its levels are less sure, since its starting structures and spins come from semilocal functionals, and a hybrid too can misplace such a shell."]}, "run_times": ["HSE06 single point, with a search for lower states, in our DFT code, 2 runs (63 atoms): 74 to 171 s each on 8 vCPUs (AMD EPYC).", "HSE06 relaxation, with a search for lower states, in our DFT code (63 atoms): 124 s on 8 vCPUs (AMD EPYC).", "HSE06 band edges of the host in our DFT code (7 atoms): 11 s on 16 vCPUs (AMD EPYC).", "HSE06 relaxation of the host's own cell in our DFT code (7 atoms): 36 s on 8 vCPUs (AMD EPYC).", "HSE06 band edges of the host in our DFT code (7 atoms): 19 s on 8 vCPUs (AMD EPYC).", "HSE06 relaxation, with a search for lower states, in our DFT code, 5 runs (63 atoms): 17 to 33 s each on one H200.", "DD-RSH-CAM single point, with a search for lower states, in our DFT code, 2 runs (63 atoms): 116 to 296 s each on 8 vCPUs (AMD EPYC).", "DD-RSH-CAM relaxation, with a search for lower states, in our DFT code (63 atoms): 214 s on 8 vCPUs (AMD EPYC).", "DD-RSH-CAM band edges of the host in our DFT code (7 atoms): 19 s on 16 vCPUs (AMD EPYC).", "DD-RSH-CAM relaxation of the host's own cell in our DFT code (7 atoms): 60 s on 8 vCPUs (AMD EPYC).", "DD-RSH-CAM band edges of the host in our DFT code (7 atoms): 63 s on 8 vCPUs (Intel Xeon).", "DD-RSH-CAM relaxation, with a search for lower states, in our DFT code, 5 runs (63 atoms): 31 to 48 s each on one H200."]}